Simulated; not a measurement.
{"series": "Ions by the loss of Me from MoMeFₙ, in the gas", "what_changes": "the number of F ligands, n", "about": "These values are gathered from the members' own records, and the series may have further members that aren't given here. A pair of members is compared in the methods that have both. The methods disagree on it if two put it in opposite orders, each by more than any stated margin, and it's otherwise too close to tell if one is within that margin. Signs are counted likewise. A percentage is null where the mean size is within the margin. Agreement between methods doesn't show that they're right.", "quantities": [{"quantity": "the threshold at 0 K of dissociative attachment, with the electron on what is lost, in eV", "methods_and_checks": ["A threshold is the least energy that an electron has to bring for the parts at rest, with no barrier or resonance calculated, and a negative one means that the step gives out energy. Single points in PySCF, in a triple-zeta basis with diffuse functions (quadruple zeta for CCSD(T)), on ωB97X-D3(BJ) structures, with a shared spin–orbit shift and, unless the value is vertical, zero-point energy. A member may never have been made. Each ion has the lowest form that any start reached. Other isomers weren't searched for, and may lie lower. Thresholds of attachment aren't checked against measurements."], "members": [{"member": "e⁻ + MoMe → Mo + CH3⁻", "ωB97M-V": 2.02, "PBE0-D3(BJ)": 2.12, "r²SCAN-D4": 2.07, "B2GP-PLYP-D3(BJ)": 2.15, "CCSD(T)": 1.98}, {"member": "e⁻ + MoMeF → MoF + CH3⁻", "ωB97M-V": 2.39, "PBE0-D3(BJ)": 2.48, "r²SCAN-D4": 2.44, "B2GP-PLYP-D3(BJ)": 2.49, "CCSD(T)": 2.37}, {"member": "e⁻ + MoMeF2 → MoF2 + CH3⁻", "ωB97M-V": 2.59, "PBE0-D3(BJ)": 2.69, "r²SCAN-D4": 2.64, "B2GP-PLYP-D3(BJ)": 2.66, "CCSD(T)": 2.55}, {"member": "e⁻ + MoMeF3 → MoF3 + CH3⁻", "ωB97M-V": 2.2, "PBE0-D3(BJ)": 2.33, "r²SCAN-D4": 2.39, "B2GP-PLYP-D3(BJ)": 2.31, "CCSD(T)": 2.19}, {"member": "e⁻ + MoMeF4 → MoF4 + CH3⁻", "ωB97M-V": 1.77, "PBE0-D3(BJ)": 1.89, "r²SCAN-D4": 2.07, "B2GP-PLYP-D3(BJ)": 1.9, "CCSD(T)": 1.84}, {"member": "e⁻ + MoMeF5 → MoF5 + CH3⁻", "ωB97M-V": 0.92, "PBE0-D3(BJ)": 1.1, "r²SCAN-D4": 1.35, "B2GP-PLYP-D3(BJ)": 1.11, "CCSD(T)": 1.03}], "agreement": {"margin": 0.05, "all methods": {"on_each_member's_sign": {"agree": 6, "disagree": 0}, "on_each_pair's_order": {"agree": 13, "disagree": 0, "too_close_to_tell": 2}}, "PBE0-D3(BJ) against ωB97M-V": {"on_each_member's_sign": {"agree": 6, "disagree": 0}, "on_each_pair's_order": {"agree": 15, "disagree": 0}, "mean_difference": 0.12, "mean_absolute_difference_as_percent_of_the_mean_size": 6.1, "mean_absolute_difference_in_changes_between_members_as_percent_of_their_mean_size": 5.4}, "r²SCAN-D4 against ωB97M-V": {"on_each_member's_sign": {"agree": 6, "disagree": 0}, "on_each_pair's_order": {"agree": 13, "disagree": 0, "too_close_to_tell": 2}, "mean_difference": 0.178, "mean_absolute_difference_as_percent_of_the_mean_size": 9.0, "mean_absolute_difference_in_changes_between_members_as_percent_of_their_mean_size": 26.9}, "B2GP-PLYP-D3(BJ) against ωB97M-V": {"on_each_member's_sign": {"agree": 6, "disagree": 0}, "on_each_pair's_order": {"agree": 15, "disagree": 0}, "mean_difference": 0.122, "mean_absolute_difference_as_percent_of_the_mean_size": 6.1, "mean_absolute_difference_in_changes_between_members_as_percent_of_their_mean_size": 6.8}, "CCSD(T) against ωB97M-V": {"on_each_member's_sign": {"agree": 6, "disagree": 0}, "on_each_pair's_order": {"agree": 15, "disagree": 0}, "mean_difference": 0.0117, "mean_absolute_difference_as_percent_of_the_mean_size": 2.4, "mean_absolute_difference_in_changes_between_members_as_percent_of_their_mean_size": 10.5}}}, {"quantity": "the threshold at 0 K of dissociative ionisation, in eV", "methods_and_checks": ["A threshold is the least energy that an electron has to bring for the parts at rest, with no barrier or resonance calculated, and a negative one means that the step gives out energy. Single points in PySCF, in a triple-zeta basis with diffuse functions (quadruple zeta for CCSD(T)), on ωB97X-D3(BJ) structures, with a shared spin–orbit shift and, unless the value is vertical, zero-point energy. A member may never have been made. Each ion has the lowest form that any start reached. Other isomers weren't searched for, and may lie lower. The check that follows covers only the members that are marked as within it. On 16 measured thresholds of dissociative ionisation (of halomethanes, three hydrides and three carbonyls), ωB97M-V is off by a mean of 0.25 eV (2.1%), which passes the limit of 3% that was set beforehand, as do its trends."], "members": [{"member": "e⁻ + MoMe → Mo⁺ + CH3 + 2 e⁻", "ωB97M-V": 8.99, "PBE0-D3(BJ)": 9.24, "r²SCAN-D4": 9.42, "B2GP-PLYP-D3(BJ)": 9.07, "CCSD(T)": 9.12}, {"member": "e⁻ + MoMeF → MoF⁺ + CH3 + 2 e⁻", "ωB97M-V": 10.3, "PBE0-D3(BJ)": 10.45, "r²SCAN-D4": 10.57, "B2GP-PLYP-D3(BJ)": 10.34, "CCSD(T)": 10.43}, {"member": "e⁻ + MoMeF2 → MoF2⁺ + CH3 + 2 e⁻", "ωB97M-V": 11.31, "PBE0-D3(BJ)": 11.39, "r²SCAN-D4": 11.4, "B2GP-PLYP-D3(BJ)": 11.36, "CCSD(T)": 11.45}, {"member": "e⁻ + MoMeF3 → MoF3⁺ + CH3 + 2 e⁻", "ωB97M-V": 11.79, "PBE0-D3(BJ)": 11.78, "r²SCAN-D4": 11.58, "B2GP-PLYP-D3(BJ)": 11.76, "CCSD(T)": 11.8}, {"member": "e⁻ + MoMeF4 → MoF4⁺ + CH3 + 2 e⁻", "ωB97M-V": 11.38, "PBE0-D3(BJ)": 11.3, "r²SCAN-D4": 11.13, "B2GP-PLYP-D3(BJ)": 11.31, "CCSD(T)": 11.42}, {"member": "e⁻ + MoMeF5 → MoF5⁺ + CH3 + 2 e⁻", "ωB97M-V": 11.2, "PBE0-D3(BJ)": 11.09, "r²SCAN-D4": 10.9, "B2GP-PLYP-D3(BJ)": 11.03, "CCSD(T)": 11.19}], "agreement": {"margin": 0.05, "all methods": {"on_each_member's_sign": {"agree": 6, "disagree": 0}, "on_each_pair's_order": {"agree": 14, "disagree": 1}}, "PBE0-D3(BJ) against ωB97M-V": {"on_each_member's_sign": {"agree": 6, "disagree": 0}, "on_each_pair's_order": {"agree": 14, "disagree": 1}, "mean_difference": 0.0467, "mean_absolute_difference_as_percent_of_the_mean_size": 1.0, "mean_absolute_difference_in_changes_between_members_as_percent_of_their_mean_size": 14.9}, "r²SCAN-D4 against ωB97M-V": {"on_each_member's_sign": {"agree": 6, "disagree": 0}, "on_each_pair's_order": {"agree": 14, "disagree": 1}, "mean_difference": 0.005, "mean_absolute_difference_as_percent_of_the_mean_size": 2.4, "mean_absolute_difference_in_changes_between_members_as_percent_of_their_mean_size": 31.8}, "B2GP-PLYP-D3(BJ) against ωB97M-V": {"on_each_member's_sign": {"agree": 6, "disagree": 0}, "on_each_pair's_order": {"agree": 14, "disagree": 0, "too_close_to_tell": 1}, "mean_difference": -0.0167, "mean_absolute_difference_as_percent_of_the_mean_size": 0.7, "mean_absolute_difference_in_changes_between_members_as_percent_of_their_mean_size": 9.7}, "CCSD(T) against ωB97M-V": {"on_each_member's_sign": {"agree": 6, "disagree": 0}, "on_each_pair's_order": {"agree": 14, "disagree": 0, "too_close_to_tell": 1}, "mean_difference": 0.0733, "mean_absolute_difference_as_percent_of_the_mean_size": 0.7, "mean_absolute_difference_in_changes_between_members_as_percent_of_their_mean_size": 6.9}}}, {"quantity": "the threshold at 0 K of dissociative attachment, with the electron on what remains, in eV", "methods_and_checks": ["A threshold is the least energy that an electron has to bring for the parts at rest, with no barrier or resonance calculated, and a negative one means that the step gives out energy. Single points in PySCF, in a triple-zeta basis with diffuse functions (quadruple zeta for CCSD(T)), on ωB97X-D3(BJ) structures, with a shared spin–orbit shift and, unless the value is vertical, zero-point energy. A member may never have been made. Each ion has the lowest form that any start reached. Other isomers weren't searched for, and may lie lower. Thresholds of attachment aren't checked against measurements."], "members": [{"member": "e⁻ + MoMe → Mo⁻ + CH3", "ωB97M-V": 1.46, "PBE0-D3(BJ)": 1.7, "r²SCAN-D4": 1.62, "B2GP-PLYP-D3(BJ)": 1.53, "CCSD(T)": 1.33}, {"member": "e⁻ + MoMeF → MoF⁻ + CH3", "note": "The methods disagree on the spin of MoF⁻: the septet is lower in r²SCAN-D4, by up to 0.07 eV. The relaxed MoF⁻ is taken as the quintet in every method.", "ωB97M-V": 1.56, "PBE0-D3(BJ)": 1.76, "r²SCAN-D4": 1.7, "B2GP-PLYP-D3(BJ)": 1.65, "CCSD(T)": 1.48}, {"member": "e⁻ + MoMeF2 → MoF2⁻ + CH3", "note": "The quartet of MoF2⁻ lies too close to its sextet to be sure of its spin.", "ωB97M-V": 1.36, "PBE0-D3(BJ)": 1.23, "r²SCAN-D4": 1.18, "B2GP-PLYP-D3(BJ)": 1.25, "CCSD(T)": 1.18}, {"member": "e⁻ + MoMeF3 → MoF3⁻ + CH3", "note": "The triplet of MoF3⁻ lies too close to its quintet to be sure of its spin.", "ωB97M-V": 1.06, "PBE0-D3(BJ)": 1.06, "r²SCAN-D4": 1.09, "B2GP-PLYP-D3(BJ)": 1.05, "CCSD(T)": 0.97}, {"member": "e⁻ + MoMeF4 → MoF4⁻ + CH3", "ωB97M-V": -0.63, "PBE0-D3(BJ)": -0.51, "r²SCAN-D4": -0.29, "B2GP-PLYP-D3(BJ)": -0.55, "CCSD(T)": -0.64}, {"member": "e⁻ + MoMeF5 → MoF5⁻ + CH3", "note": "CCSD(T) is unsure, since its triples move it by 0.79 eV for this value.", "ωB97M-V": -2.37, "PBE0-D3(BJ)": -2.14, "r²SCAN-D4": -1.66, "B2GP-PLYP-D3(BJ)": -2.19, "CCSD(T)": -2.28}], "agreement": {"margin": 0.05, "all methods": {"on_each_member's_sign": {"agree": 6, "disagree": 0}, "on_each_pair's_order": {"agree": 15, "disagree": 0}}, "PBE0-D3(BJ) against ωB97M-V": {"on_each_member's_sign": {"agree": 6, "disagree": 0}, "on_each_pair's_order": {"agree": 15, "disagree": 0}, "mean_difference": 0.11, "mean_absolute_difference_as_percent_of_the_mean_size": 10.9, "mean_absolute_difference_in_changes_between_members_as_percent_of_their_mean_size": 10.0}, "r²SCAN-D4 against ωB97M-V": {"on_each_member's_sign": {"agree": 6, "disagree": 0}, "on_each_pair's_order": {"agree": 15, "disagree": 0}, "mean_difference": 0.2, "mean_absolute_difference_as_percent_of_the_mean_size": 18.5, "mean_absolute_difference_in_changes_between_members_as_percent_of_their_mean_size": 20.6}, "B2GP-PLYP-D3(BJ) against ωB97M-V": {"on_each_member's_sign": {"agree": 6, "disagree": 0}, "on_each_pair's_order": {"agree": 15, "disagree": 0}, "mean_difference": 0.05, "mean_absolute_difference_as_percent_of_the_mean_size": 6.4, "mean_absolute_difference_in_changes_between_members_as_percent_of_their_mean_size": 6.7}, "CCSD(T) against ωB97M-V": {"on_each_member's_sign": {"agree": 6, "disagree": 0}, "on_each_pair's_order": {"agree": 15, "disagree": 0}, "mean_difference": -0.0667, "mean_absolute_difference_as_percent_of_the_mean_size": 6.9, "mean_absolute_difference_in_changes_between_members_as_percent_of_their_mean_size": 6.6}}}]}